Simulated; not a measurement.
{"formula": "ScMg2Al", "space_group": "Cmcm", "property": "plasma frequency and Fermi velocity", "method": {"name": "r²SCAN", "program": "The DFT code and BoltzTraP2 26.3.1", "known_error": "In our tests on 28 metals, its plasma frequencies missed the measured ones by 13% in the median and were mostly too high, most of all in the magnets Fe and FeSn, at 1.7 and 2.6 times the measured."}, "notes": ["BoltzTraP2 interpolated the bands from 522 irreducible k-points. The sums over the Fermi surface are at 300 K, without spin–orbit coupling. The plasma frequency is Drude's, unscreened. All electrons are taken to have one mean free path λ, which isn't calculated. Correlations that make electrons heavier are left out."], "structure": {"cell": {"a": 6.061, "b": 11.093, "c": 4.861}, "sites": [["Sc", "4c", 0, 0.1788, 0.25], ["Mg", "8g", 0.2487, 0.4219, 0.25], ["Al", "4c", 0, 0.6695, 0.25]], "relaxed_in": "r²SCAN", "starting_structure": "a calculated one from the Open Quantum Materials Database"}, "values": {"plasma_frequency_eV": 3.71, "rms_fermi_velocity_1e5_m_per_s": 4.26, "resistivity_times_mean_free_path_1e-16_ohm_m2": 17.7, "lowest_plasma_frequency_eV": 3.34, "highest_plasma_frequency_eV": 4.14, "resistivity_times_mean_free_path_along_best_axis_1e-16_ohm_m2": 15.5, "resistivity_times_mean_free_path_along_worst_axis_1e-16_ohm_m2": 23.0}, "ground_state": {"method": "r²SCAN", "program": "dft", "energy_above_hull_meV_per_atom": 41, "magnetic_order": "none"}, "notes_on_the_results": {"notes": ["The plasma frequency is 4.14 eV along a, 3.61 along c and 3.34 along b, with a root mean square of 3.71. On their own k-mesh, these sums have 0.59 states per eV and atom at the Fermi level.", "The resistivity times λ is 15.5 × 10⁻¹⁶ Ω m² along a, 16.3 along c and 23.0 along b, with a harmonic mean of 17.7."]}, "run_times": {"this_property": ["r²SCAN single point with band energies (8 atoms, 256 k-points, bands at 80 k-points): 16 s on 4 vCPUs (AMD EPYC).", "r²SCAN single point with band energies, 4 runs (8 atoms, 256 k-points): from 7 s (bands at 218 k-points) to 12 s (bands at 320 k-points) on 16 vCPUs (AMD EPYC), summing to 40 s.", "BoltzTraP2, band interpolation and Boltzmann transport, 3 runs (8 atoms, 5 bands): from 5 s (80 irreducible k-points) to 5 s (522 irreducible k-points) on 4 vCPUs (AMD EPYC), summing to 15 s.", "Together these used 13 vCPU-minutes."]}}